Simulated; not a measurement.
{"formula": "ZrGeO4", "space_group": "I4_1/a", "property": "the elastic constants, and the bulk, shear and Young's moduli", "method": {"name": "small strains, starting from the crystal as relaxed in RPBE", "program": "our DFT code", "run_in": "RPBE", "as_run": ["Our DFT code strained the relaxed crystal, in RPBE."], "by_quantity": ["bulk modulus: RPBE, Hill's mean"], "in_general": "The cell is strained slightly along each independent direction, its atoms are relaxed, and the elastic constants are read from the stresses, in the ground state's own method and magnetic order. The moduli are Hill's means for a dense polycrystal at 0 K. They say how a perfect crystal gives at first, and nothing of when it yields or breaks. Our DFT code, VASP or ABINIT gives the forces and stresses, and our own scripts fit the constants to them. Outside our DFT code they also relax the atoms, and they correct VASP's stress for its cutoff."}, "notes": ["Our DFT code strained the relaxed crystal, in RPBE."], "structure": {"origin_choice": 2, "cell": {"a": 4.941, "c": 10.828}, "sites": [["Zr", "4a", 0, 0.25, 0.125], ["Ge", "4b", 0, 0.25, 0.625], ["O", "16f", 0.1751, 0.0179, 0.2944]], "relaxed_in": "RPBE", "starting_structure": "a measured one from the Crystallography Open Database"}, "values": {"bulk_modulus_in_GPa": 184, "shear_modulus_in_GPa": 75, "Young's_modulus_in_GPa": 199}, "notes_on_the_results": {"notes": ["Elastic constants in GPa (atoms relaxed under strains of about 1%, x along a and y in the plane of a and b): C₁₁ = 360, C₁₂ = 151, C₁₃ = 111, C₃₃ = 237, C₄₄ = 55.2, C₆₆ = 89.0, C₁₆ = 17.5.", "A polycrystal, by Hill's mean: bulk modulus 184 GPa, shear modulus 75.5 GPa, Young's modulus 199 GPa, Poisson's ratio 0.32."]}, "run_times": {"this_calculation": ["Our DFT code, RPBE relaxation in a fixed cell for the elastic constants, 3 runs (12 atoms, 144 k-points): from 15 s (1 step) to 36 s (4 steps) on 4 vCPUs (Intel Xeon), summing to 86 s.", "Our DFT code, RPBE relaxation in a fixed cell for the elastic constants, 2 runs (12 atoms, 144 k-points, 5 steps): 22 to 26 s each on 16 vCPUs (Intel Xeon).", "Together these used 19 vCPU-minutes."]}}